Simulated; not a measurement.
{"formula": "AuO", "space_group": "C2/m", "property": "band gap", "method": {"name": "HSE06, without phonons or spin–orbit coupling, but for the values that name the coupling", "program": "dft", "known_error": "In our one test on a compound with trivalent Cu, Ag or Au, the mixed-valent AgO, HSE06's gap was a few tenths of an eV narrower than the measured one, though it often overstates other metals' gaps between d levels."}, "notes": ["HSE06's band edges were sought on its k-mesh, at points where the ground state's bands lie at or near their edges, and where its own levels pointed to a narrower gap. So a place that symmetry doesn't fix is usually taken from those bands, and is only rough.", "The change that spin–orbit coupling makes to the gap is from HSE06 made self-consistent with it.", "Coordinates of k are in the reciprocal axes of the conventional cell."], "caution": "The crystal's structure or ground state is in some doubt; see the notes after the results.", "values": {"band_gap_eV": 0.73, "gap_type": "indirect", "valence_top_at": "zone-boundary point k = (0.5, 0.5, −0.5)", "conduction_bottom_at": "near k = (0, 0.33, 0.5)", "least_direct_gap_eV": 1.35, "least_direct_gap_at": "near k = (0, 0.44, 0.5)", "band_gap_with_spin_orbit_eV": 0.74, "least_direct_gap_with_spin_orbit_eV": 1.34}, "structure": {"cell": {"a": 6.321, "b": 3.06, "c": 6.227, "beta": 98.06}, "sites": [["Au", "2a", 0, 0, 0], ["Au", "2d", 0, 0.5, 0.5], ["O", "4i", 0.0925, 0, 0.7029]], "relaxed_in": "r²SCAN+rVV10", "starting_structure": "a calculated one, made by putting other elements into a structure from the Materials Project or the Crystallography Open Database and relaxing it with the learned potential PET-OMat"}, "ground_state": {"method": "r²SCAN+rVV10", "program": "dft", "energy_above_hull_meV_per_atom": 63, "band_gap_eV": 0.15, "band_gap_with_spin_orbit_eV": 0.18, "magnetic_order": "none"}, "notes_on_the_results": {"notes": ["In hindsight, the test on AgO probably shows no error of HSE06's.", "The remaining notes are on the crystal's structure and ground state.", "The crystal's relaxation moved far from the starting structure.", "Another structure of this formula, one built by analogy with a form of AgO, in space group P2_1/c, lies 40 meV per atom below the crystal."]}, "run_times": {"this_property": ["HSE06 single point with band energies, 2 runs (4 atoms): 9 s (81 k-points, bands at 3 k-points) and 14 s (288 k-points, bands at 6 k-points) on 16 vCPUs.", "HSE06+SOC single point with band energies (4 atoms, 81 k-points, bands at 3 k-points): 32 s on 16 vCPUs (AMD EPYC).", "Together these used 15 vCPU-minutes."]}}